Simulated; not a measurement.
{"formula": "Sr2Pd12Si7", "space_group": "P-6", "property": "relaxed structure and formation energy", "method": {"name": "r²SCAN", "program": "dft", "known_error": "On alloys and other crystals with few anions or none in our tests, it missed measured formation enthalpies by 0.05 eV per atom and volumes by 1.5% on average. Its competing phases and elements may have used any of our builds. Put on one zero, their energies agreed within 0.13 meV per atom in nine of ten, but about one magnetic run in fifty ended in another state."}, "notes": ["A learned potential took the relaxation's first steps, and DFT finished it. No distortion of lower symmetry was looked for, except any that an order of spins or orbitals brings, so the crystal may be unstable against one.", "The hull is built from a list of measured and predicted phases of these elements, in the same method. Most of those were relaxed by a learned potential and then loosely by DFT, which in a few left the potential's cell as it was.", "In our tests the cohesive energies of 22 transition metals missed by 0.4 eV per atom on average, and a compound carries its elements' errors in proportion.", "The states at the Fermi level are averaged over about 0.1 eV.", "A label such as Sr1 counts that element's sites, in the structure's order.", "The formation energy is relative to fcc Sr (ferromagnetic in r²SCAN, unlike the real metal; the moments lower that metal by about 8 meV per Sr atom), fcc Pd (ferromagnetic in r²SCAN, unlike the real metal; the moments lower that metal by about 10 meV per Pd atom) and diamond Si.", "Our list of phases has no other structure of this formula, so none was compared."], "structure": {"cell": {"a": 10.025, "c": 3.869}, "sites": [["Sr", "1a", 0, 0, 0], ["Sr", "1d", "1/3", "2/3", 0.5], ["Pd", "3j", 0.1044, 0.3943, 0], ["Pd", "3j", 0.3972, 0.2146, 0], ["Pd", "3k", 0.0488, 0.7689, 0.5], ["Pd", "3k", 0.5351, 0.1013, 0.5], ["Si", "1e", "2/3", "1/3", 0], ["Si", "3j", 0.0664, 0.6208, 0], ["Si", "3k", 0.2682, 0.0413, 0.5]], "relaxed_in": "r²SCAN", "before_relaxation": {"source": "a calculated one from the Alexandria database", "space_group": "P-6", "cell": {"a": 10.122, "c": 3.872}, "sites": [["Sr", "1a", 0, 0, 0], ["Sr", "1d", "1/3", "2/3", 0.5], ["Pd", "3j", 0.104, 0.3952, 0], ["Pd", "3j", 0.3969, 0.2148, 0], ["Pd", "3k", 0.0494, 0.7696, 0.5], ["Pd", "3k", 0.5369, 0.1044, 0.5], ["Si", "1e", "2/3", "1/3", 0], ["Si", "3j", 0.0676, 0.621, 0], ["Si", "3k", 0.2673, 0.0419, 0.5]]}}, "values": {"formation_energy_eV_per_atom": -0.727, "energy_above_hull_meV_per_atom": 12, "cohesive_energy_eV_per_atom": 4.8, "band_gap_eV": 0.0, "states_at_fermi_level_per_eV_per_atom": 0.45, "unenhanced_sommerfeld_coefficient_mJ_per_K2_per_mol_of_atoms": 1.06, "density_g_per_cm3": 8.13, "volume_Å3_per_atom": 16.03, "magnetic_order": "none", "dimensions_of_bonding": 3, "is_polar": false, "nearest_neighbours_Å": {"Pd–Si": 2.34, "Sr–Si": 3.14}, "neighbours": {"Sr1": "6 Si at 3.17 Å, 12 Pd (6 at 3.24, 3 at 3.45 and 3 at 3.55 Å) and 2 Sr at 3.87 Å", "Sr2": "6 Si at 3.14 Å and 9 Pd (6 at 3.19 and 3 at 3.48 Å)", "Pd1 and Pd3": "4 Si at 2.48 to 2.60 Å, 5 Pd at 2.82 to 2.99 Å and 3 Sr at 3.19 to 3.55 Å", "Pd2": "4 Si (1 at 2.34, 1 at 2.41 and 2 at 2.49 Å), 7 Pd at 2.82 to 2.94 Å and 1 Sr at 3.45 Å", "Pd4": "5 Si (1 at 2.43, 2 at 2.63 and 2 at 2.80 Å) and 7 Pd at 2.91 to 2.99 Å", "Si1": "9 Pd (3 at 2.34 and 6 at 2.80 Å)", "Si2": "7 Pd at 2.41 to 2.63 Å and 2 Sr at 3.14 Å", "Si3": "7 Pd at 2.43 to 2.60 Å and 2 Sr at 3.17 Å"}, "shortest_distances_of_other_pairs_Å": {"Si–Si": 3.58}, "lowest_mixture_of_other_formulas": [{"formula": "SrPd3Si2", "space_group": "Imm2", "share_of_atoms": 0.571, "formation_energy_eV_per_atom": -0.782, "structure_is_by_analogy": true}, {"formula": "Pd2Si", "space_group": "P-62m", "share_of_atoms": 0.429, "formation_energy_eV_per_atom": -0.683, "structure_is_from": "the Materials Project"}], "energy_above_that_mixture_meV_per_atom": 12}, "notes_on_the_results": {"notes": ["The relaxed crystal is itself among the listed phases, one from Alexandria.", "No lower state came from starting with parallel spins."]}, "run_times": {"relaxation_and_ground_state": ["The learned potential PET-MAD, first guess at the structure, which DFT may not use (21 atoms): 17 s on 4 vCPUs (AMD EPYC).", "r²SCAN single point (21 atoms, 54 k-points, spin-polarised): 3 s on one H100 GPU.", "r²SCAN single point, 4 runs (21 atoms): from 29 s (144 k-points, light settings) to 93 s (144 k-points, spin-polarised, light settings) on 4 vCPUs (Intel Xeon), summing to 4.2 min.", "r²SCAN relaxation (21 atoms, 160 k-points, 6 steps): 25 s on 16 vCPUs (AMD EPYC).", "r²SCAN single point with band energies (21 atoms, 160 k-points, bands at 113 k-points): 49 s on 16 vCPUs (AMD EPYC).", "Together these used 38 vCPU-minutes and 3 s of an H100."]}}